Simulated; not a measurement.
{"formula": "Hg2NiTeO6", "space_group": "R-3", "property": "electric field gradients and quadrupole couplings", "method": {"name": "r²SCAN+U (U = 2.4 eV on Ni)", "program": "our DFT code", "known_error": "These runs use our DFT code's usual PAW data, as the ground state did."}, "notes": ["The gradients are for atoms at rest. Vzz is the tensor's principal value of largest size. A coupling is the size of eQVzz/h, for the isotope's tabulated quadrupole moment Q (Stone, IAEA, INDC(NDS)-0833, 2021).", "Spin–orbit coupling is left out, which can move the gradients at and beside Hg and Te. In our tests it moved some heavy elements' by next to nothing, and Bi's in Bi₂Se₃ by over half.", "We haven't compared a gradient at Hg with measurement, so the known error doesn't cover it.", "The gradients are those of the magnetic state, whose order, uneven filling of the orbitals or slight distortion can give a site a gradient or an asymmetry that the structure's symmetry forbids. Where it makes a site's atoms differ, the largest is given. An NQR line leaves out the hyperfine field of that order, which would split it.", "The remaining notes are on the crystal's structure and ground state.", "In our tests on oxides of divalent Mn or Ni, the gap in r²SCAN with a U was mostly too narrow, by up to 1.8 eV.", "r²SCAN+U can choose the wrong magnetic order, or give one to a crystal that really has none."], "values": {"sites": {"Hg": {"Vzz_1e21_V_per_m2": 33.9, "asymmetry": 0.0, "Vzz_axis": "along c", "isotope": "201Hg", "quadrupole_coupling_size_MHz": 318, "highest_NQR_line_MHz": 159}, "Ni": {"Vzz_1e21_V_per_m2": -0.44, "asymmetry": 0.08, "isotope": "61Ni", "quadrupole_coupling_size_MHz": 1.72, "highest_NQR_line_MHz": 0.861}, "Te": {"Vzz_1e21_V_per_m2": -0.39, "asymmetry": 0.02}, "O": {"Vzz_1e21_V_per_m2": 10.6, "asymmetry": 0.8, "isotope": "17O", "quadrupole_coupling_size_MHz": 6.59, "highest_NQR_line_MHz": 1.8}}}, "structure": {"cell": {"a": 5.495, "c": 13.645}, "sites": [["Hg", "6c", 0, 0, 0.25], ["Ni", "3a", 0, 0, 0], ["Te", "3b", 0, 0, 0.5], ["O", "18f", 0.0171, 0.4135, 0.2481]], "relaxed_in": "r²SCAN+U (U = 2.4 eV on Ni)", "starting_structure": "a calculated one from the Alexandria database"}, "ground_state": {"method": "r²SCAN+U", "program": "our DFT code", "energy_above_hull_meV_per_atom": 39, "magnetic_order": "antiferromagnetic"}, "notes_on_the_results": {"notes": ["The gradient at Ni is less sure than the known error says. In our repeats of gradients over 0.3 × 10²¹ V/m² that passed our other checks, our DFT code's and VASP's sizes differed by over a quarter at 17 of 48 sites of Ni, against 4% of the sites of most other elements."]}, "run_times": {"this_property": ["Our DFT code, r²SCAN+U single point with electric field gradients (20 atoms, 200 k-points, spin-polarised): 1.7 min on 16 vCPUs (Intel Xeon)."]}}